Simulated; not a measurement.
{"formula": "Cs2HfAt6", "space_group": "Fm-3m", "property": "spin–orbit splittings at the band edges", "method": {"name": "r²SCAN with spin–orbit coupling", "program": "dft", "known_error": "In our tests on 11 semiconductors with no atom heavier than tellurium, r²SCAN's split-off energies were typically 5% under the measured ones (in Carrier and Wei, arXiv:cond-mat/0403409), while its gaps are usually too narrow, and its spin splittings have had only one test against measurement (Sakano et al., arXiv:1205.3005)."}, "notes": ["The bands, and so the gap, were made self-consistent with spin–orbit coupling, with no atom moved.", "The crystal has an inversion, which with time reversal keeps every level twofold, so no band's spins are split.", "The remaining notes are on the crystal's structure and ground state.", "Nearly all the compounds of At from which the hull is built are copies of like elements' compounds, so a missing competing phase is likelier than usual.", "Spin–orbit coupling, left out unless a result names it, is strong in At. In our r²SCAN tests it raised four astatides' formation energies by 0.2 eV per At atom, lowered KAtF₄'s by as much, and narrowed the astatides' gaps by up to 0.9 eV.", "The gap in r²SCAN+rVV10 is typically 20 to 30% too narrow, by our tests.", "With spin–orbit coupling a gap in r²SCAN+rVV10 is usually too narrow, so it needn't be nearer the real one than the gap without."], "structure": {"cell": {"a": 11.868}, "sites": [["Cs", "8c", 0.25, 0.25, 0.25], ["Hf", "4a", 0, 0, 0], ["At", "24e", 0.2479, 0, 0]], "relaxed_in": "r²SCAN+rVV10", "starting_structure": "a guess, made by putting other elements into another crystal's structure, with its cell estimated from like compounds, by learned potentials and a fit to DFT's volumes"}, "values": {"r²SCAN_gap_without_the_coupling_eV": 2.02, "r²SCAN_gap_with_the_coupling_eV": 1.4, "valence_top_at": "Γ", "conduction_bottom_at": "Γ", "valence_spin_splitting_meV": 0, "valence_spin_splitting_coefficient_α_eV_Å": 0, "conduction_spin_splitting_meV": 0, "conduction_spin_splitting_coefficient_α_eV_Å": 0}, "ground_state": {"method": "r²SCAN+rVV10", "program": "dft", "energy_above_hull_meV_per_atom": 0, "magnetic_order": "none"}, "notes_on_the_results": {"notes": ["Without the coupling, the valence edge at Γ is a threefold level. With it, the second pair of levels there lies under 1 meV lower than the first, and the third 139 meV lower. The closest fit to one threefold level has a split-off energy of 139 meV. That doesn't count as a value, since without the coupling another level lies only 244 meV beyond it, and may be among those pairs.", "Without the coupling, the conduction edge isn't a threefold level that lies clear of the other bands, so it gets no split-off energy."]}, "run_times": {"this_property": ["r²SCAN single point, 2 runs (9 atoms): 8 s (3×3×3 k-mesh) and 15 s (5×5×5 k-mesh) on 4 vCPUs (Intel Xeon).", "r²SCAN single point with band energies, 2 runs (9 atoms, 3×3×3 k-mesh): 18 s (bands at 15 k-points) and 22 s (bands at 22 k-points) on 4 vCPUs (Intel Xeon).", "r²SCAN+SOC single point with band energies (9 atoms, 3×3×3 k-mesh, with a search for the band edges over many further k-points): 3.4 min on 16 vCPUs (Intel Xeon).", "Together these used 59 vCPU-minutes."]}}